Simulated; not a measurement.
{"compound": "Sc(C5H7O3)3", "formula": "C15H21O9Sc", "g_per_mol": 390.3, "ligands_with_charges_guessed_from_their_bond_lengths": {"C5H7O3": "COC(=O)C=C(C)[O-], bound by 2 O in the start"}, "crystal": "This packing is hypothetical. The start is the measured structure of Al(C5H7O3)3 (at 293 K, Neelgund et al., 2009, doi:10.1107/S1600536809049812; COD 2224525), with its Al replaced by Sc. A real crystal of the compound, if there is one, may pack or join in another way, which would probably make it less volatile. As it's used here, it's in P-1 and is made of molecules, with 2 C15H21O9Sc in a primitive cell.", "method": "Plane-wave PAW DFT in VASP 6.6.1, at 520 eV, without spin–orbit coupling. rev-vdW-DF2 relaxed the crystal, with its cell and in its starting symmetry unless a mode at Γ proved clearly unstable, and the free molecule. r²SCAN-D4, r²SCAN+rVV10 and, in all but the dearest crystals, PBE0-D4 are single points on those structures. The compound is taken to stay this crystal and to evaporate whole: melting, other crystal forms, the loss of a ligand and decomposition weren't calculated, so a value doesn't show that it can be sublimed. Each molecule is in a cube that keeps it over 9 Å from its images, with a dipole correction. The crystal's k-mesh is 3×2×1 for its energies, in a primitive cell of 5.9×10.2×15.7 Å. PBE0's exact exchange is cut off at 7 Å in both phases. No larger or smaller molecule was tried in the vapour. Its vibrations weren't calculated, so it has no vapour pressure, and the crystal's stability is untested. The crystal was relaxed in 3 runs, each on fresh plane waves, and the last strained its cell by 0.9% at most.", "known_errors": ["In a check against measurements, rev-vdW-DF2 met our marks for enthalpies and temperatures, but missed our mark for changes between like compounds. They're mostly halides, carbonyls, cyclopentadienyls and β-diketonates, with no amide or alkoxide. Some vibrations, single points and gases' shapes were redone after its first scores.", "On 69 measured crystals the enthalpy's mean error was 13% in rev-vdW-DF2, 13% in r²SCAN-D4, 19% in r²SCAN+rVV10 and 11% in PBE0-D4, with biases of +8%, +3%, +17% and +3%. Part of that is the measurements', as two of one compound differ by 13% on average, in the 39 that have several. In rev-vdW-DF2 the change between 92 like pairs was off by 14 kJ/mol (81% of its mean size), with the right sign in 40 of the 53 changes of 10 kJ/mol or more.", "On 29, the kelvins at which a measured pressure is reached were off by 8%, 12%, 8% and 12%, in that order of methods, and the pressures by a mean 1.0, 1.6, 1.0 and 1.7 powers of ten. For the 16 metal-organics, hypothetical packings included, log10 of the calculated pressure over the measured one averaged +1.2, +1.9, +0.1 and +2.4, and 9 M(acac)3's entropies of sublimation were 12 to 20% too high, which r²SCAN+rVV10's high enthalpies offset.", "Hypothetical packings were off by 24% in 25 enthalpies and 15% in 6 temperatures, in rev-vdW-DF2. The worst temperature, ZrBr4's, was off by -44%.", "A second DFT program, our DFT code, repeated 44 early crystals' static energies on the same structures. It differed by a mean 1.5% in r²SCAN+rVV10, but was always lower in rev-vdW-DF2: by 4 to 7% for compounds with carbon, and by up to 18% for halides.", "In small crystals, 680 eV (six tested) or finer grids (five) moved the static energies by 0.6% at most. Another 3 Å on the least vacuum and the mesh's least repeat (eleven) moved them by up to 0.3%, or 2% in SbI3. A larger cell for the vibrations moved six crystals' entropies by up to 1.6%, and their lowest optical modes by up to 7%, but in 39 whose first cell had forces of over 0.04 eV/Å it moved the entropy by up to 6%, and in 17 of those a low mode by 10 to 58%. ", "For a random 30 early molecules of over 35 atoms, a longer search of the gas's shapes, from another seed, gained at most 0.6 kJ/mol (0.3% of the static energy). "], "spin": {"net_unpaired_electrons": "0", "about": "No other spin of the crystal's own molecule was calculated."}, "sublimation": [{"change": "Sc(C5H7O3)3, crystal → Sc(C5H7O3)3, gas", "static_energy_kJ_per_mol": {"rev-vdW-DF2": 137.6, "r²SCAN-D4": 128.6, "r²SCAN+rVV10": 144.8, "PBE0-D4": 125.5, "range": "19.3 kJ/mol, 14% of their mean size"}, "enthalpy_at_298_K_kJ_per_mol_guessed_as_2RT_less": {"rev-vdW-DF2": 132.6, "r²SCAN-D4": 123.7, "r²SCAN+rVV10": 139.8, "PBE0-D4": 120.5, "range": "19.3 kJ/mol, 15% of their mean size"}}], "parts_of_the_first_static_energy_kJ_per_mol": {"parting_the_rigid_molecules_in_rev-vdW-DF2": 148.7, "their_relaxing_in_the_gas_in_rev-vdW-DF2": -11.1, "the_D4_term_of_r²SCAN-D4": 79.9, "the_D4_term_of_PBE0-D4": 134.8}, "in_rev-vdW-DF2": {"mean_bonds_Å": {"relaxed_crystal": {"Sc–O": 2.099}, "gas": {"Sc–O": 2.103}}, "crystal": {"density_g_per_cm3": 1.395, "short_contacts_between_molecules_Å": {"O···H": 2.44, "H···H": 2.19, "C···H": 2.81, "Sc···C": 4.3}, "space_group": "P-1", "hall_symbol": "-P 1", "cell_Å_and_degrees": [5.886, 10.22, 15.665, 91.769, 93.39, 98.744], "fractional_sites": "Sc 0.6050 0.3570 0.2629; O 0.1012 0.7165 0.2827; O 0.7991 0.0512 0.4228; O 0.9172 0.1952 0.0485; O 0.8682 0.5218 0.2942; O 0.7740 0.2200 0.3345; O 0.7895 0.3124 0.1553; O 0.4607 0.4966 0.1942; O 0.4480 0.3751 0.3755; O 0.3761 0.1949 0.2139; C 0.9061 0.6323 0.2592; C 0.7016 0.1574 0.3985; C 0.7633 0.2078 0.1080; C 0.7608 0.6806 0.1957; C 0.5263 0.1874 0.4509; C 0.5820 0.0993 0.1087; C 0.5474 0.6107 0.1665; C 0.4126 0.2957 0.4383; C 0.3961 0.0992 0.1599; C 0.2557 0.6724 0.3476; C 0.9641 0.0080 0.3670; C 0.1027 0.3052 0.0441; C 0.4014 0.6657 0.0986; C 0.2412 0.3295 0.4996; C 0.2041 0.9835 0.1547; H 0.8193 0.7774 0.1707; H 0.4826 0.1230 0.5036; H 0.5857 0.0157 0.0642; H 0.4162 0.7427 0.3467; H 0.2844 0.5710 0.3327; H 0.1838 0.6775 0.4106; H 0.8705 0.9511 0.3115; H 0.0596 0.9446 0.4060; H 0.0808 0.0925 0.3450; H 0.2279 0.2667 0.0050; H 0.1795 0.3381 0.1081; H 0.0372 0.3880 0.0125; H 0.2254 0.6627 0.1196; H 0.3889 0.6021 0.0396; H 0.4711 0.7676 0.0835; H 0.0872 0.3524 0.4631; H 0.3160 0.4195 0.5385; H 0.1924 0.2489 0.5430; H 0.2343 0.9154 0.2061; H 0.1903 0.9279 0.0929; H 0.0404 0.0191 0.1652"}, "gas": {"Sc(C5H7O3)3": {"search": "The learned potential OrbMol-v2 relaxed 32 shaken starts, with any groups turned, and no other isomer tried. DFT relaxed the shape that it has in the crystal's start, and the potential's lowest. They ended within 0.3 kJ/mol.", "ligand_atoms_at_bonding_distance": "Sc has 6 O", "dipole_D": 2.52, "structure_Å": "Sc -0.263 0.341 0.394; O 3.085 -2.240 1.431; O -2.405 -2.761 -1.784; O 1.663 1.963 -3.157; O 1.224 -1.179 0.724; O -1.159 -1.068 -0.964; O 0.951 0.928 -1.282; O 0.873 1.329 1.790; O -1.641 -0.479 1.677; O -1.384 1.939 -0.244; C 2.271 -1.153 1.432; C -2.040 -1.950 -0.757; C 0.757 1.822 -2.155; C 2.711 -0.093 2.262; C -2.724 -2.202 0.458; C -0.326 2.734 -2.213; C 1.986 1.084 2.407; C -2.498 -1.448 1.604; C -1.330 2.752 -1.251; C 2.662 -3.342 0.601; C -1.732 -2.527 -3.038; C 2.783 1.054 -3.124; C 2.475 2.172 3.324; C -3.270 -1.729 2.865; C -2.446 3.758 -1.335; H 3.639 -0.233 2.813; H -3.462 -3.001 0.468; H -0.343 3.449 -3.033; H 3.435 -4.107 0.726; H 2.591 -3.028 -0.450; H 1.684 -3.720 0.929; H -1.928 -1.507 -3.399; H -2.147 -3.268 -3.729; H -0.647 -2.664 -2.927; H 3.388 1.314 -3.999; H 2.438 0.013 -3.185; H 3.361 1.186 -2.198; H 1.708 2.372 4.089; H 2.601 3.102 2.748; H 3.421 1.914 3.814; H -3.818 -0.822 3.163; H -2.564 -1.958 3.679; H -3.976 -2.561 2.749; H -3.410 3.228 -1.375; H -2.354 4.416 -2.208; H -2.453 4.366 -0.417"}}}, "run_times": ["r²SCAN single point on a molecule, to choose its spin, in VASP (46 atoms): 97 s on 16 vCPUs (Intel Xeon).", "rev-vdW-DF2 relaxation of a crystal and its cell in VASP, 3 runs (92 atoms): 718 to 2,568 s each on 16 vCPUs (AMD EPYC).", "single points on a crystal, up to r²SCAN+rVV10, in VASP (92 atoms): 433 s on 16 vCPUs (Intel Xeon).", "single points on a crystal, up to PBE0, in VASP (92 atoms): 5,106 s on 16 vCPUs (Intel Xeon).", "rev-vdW-DF2 single point on a molecule in its crystal's shape, in VASP (46 atoms): 214 s on 16 vCPUs (AMD EPYC).", "a search of a molecule's shapes, with the learned potential OrbMol-v2 (46 atoms): 226 s on 8 vCPUs (AMD EPYC).", "rev-vdW-DF2 relaxation of a molecule in VASP, 2 runs (46 atoms): 663 to 3,581 s each on 16 vCPUs (AMD EPYC).", "single points on a molecule, up to r²SCAN+rVV10, in VASP (46 atoms): 744 s on 16 vCPUs (AMD EPYC).", "single points on a molecule, up to PBE0, in VASP (46 atoms): 902 s on 16 vCPUs (AMD EPYC)."]}